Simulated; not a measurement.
{"formula": "Pd4AgAu", "space_group": "P2/c", "property": "relaxed structure and formation energy", "method": {"name": "r²SCAN", "program": "dft", "known_error": "On alloys and other crystals with few anions or none in our tests, it missed measured formation enthalpies by 0.05 eV per atom and volumes by 1.5% on average. Its competing phases and elements may have used any of our builds. Put on one zero, their energies agreed within 0.13 meV per atom in nine of ten, but about one magnetic run in fifty ended in another state."}, "notes": ["A learned potential took the relaxation's first steps, and DFT finished it. No distortion of lower symmetry was looked for, except any that an order of spins or orbitals brings, so the crystal may be unstable against one.", "The values with spin–orbit coupling rest on a further run, with no atom moved and the spins started along c. All the others leave it out.", "The hull is built from a list of measured and predicted phases of these elements, in the same method. Most of those were relaxed by a learned potential and then loosely by DFT, which in a few left the potential's cell as it was.", "In our tests the cohesive energies of 22 transition metals missed by 0.4 eV per atom on average, and a compound carries its elements' errors in proportion.", "The states at the Fermi level are averaged over about 0.1 eV.", "A label such as Pd1 counts that element's sites, in the structure's order.", "The formation energy is relative to fcc Pd (ferromagnetic in r²SCAN, unlike the real metal; the moments lower that metal by about 10 meV per Pd atom), fcc Ag and fcc Au.", "Our list of phases has no other structure of this formula, so none was compared."], "caution": "Some of these results are doubtful; see the notes after them.", "values": {"formation_energy_eV_per_atom": -0.026, "energy_above_hull_meV_per_atom": 43, "cohesive_energy_eV_per_atom": 3.81, "band_gap_eV": 0.0, "states_at_fermi_level_per_eV_per_atom": 1.22, "unenhanced_sommerfeld_coefficient_mJ_per_K2_per_mol_of_atoms": 2.87, "density_g_per_cm3": 12.82, "volume_Å3_per_atom": 15.77, "magnetic_order": "ferromagnetic", "kind_of_order_is_decided_in_this_method": false, "net_moment_μB_per_formula_unit": 0.51, "formation_energy_with_spin_orbit_eV_per_atom": -0.032, "band_gap_with_spin_orbit_eV": 0.0, "dimensions_of_bonding": 3, "is_polar": false, "nearest_neighbours_Å": {"Pd–Pd": 2.77, "Pd–Ag": 2.79, "Pd–Au": 2.79}, "neighbours": {"Pd1": "7 Pd at 2.77 to 2.83 Å, 3 Ag (1 at 2.79, 1 at 2.81 and 1 at 2.83 Å) and 2 Au at 2.81 and 2.84 Å [anticuboctahedron]", "Pd2": "7 Pd at 2.77 to 2.86 Å, 3 Au (1 at 2.79, 1 at 2.81 and 1 at 2.82 Å) and 2 Ag at 2.80 and 2.83 Å [anticuboctahedron]", "Ag": "10 Pd at 2.79 to 2.83 Å and 2 Ag at 2.83 Å [anticuboctahedron]", "Au": "10 Pd at 2.79 to 2.84 Å and 2 Au at 2.84 Å [anticuboctahedron]"}, "shortest_distances_of_other_pairs_Å": {"Ag–Au": 3.96}, "lowest_mixture_of_other_formulas": [{"formula": "Pd2AgAu", "space_group": "Imma", "share_of_atoms": 0.667, "formation_energy_eV_per_atom": -0.104, "structure_is_by_analogy": true}, {"formula": "Pd", "share_of_atoms": 0.333}], "energy_above_that_mixture_meV_per_atom": 43}, "structure": {"cell": {"a": 7.266, "b": 4.872, "c": 5.405, "beta": 98.61}, "sites": [["Pd", "4g", 0.1656, 0.0838, 0.414], ["Pd", "4g", 0.3332, 0.4133, 0.087], ["Ag", "2e", 0, 0.5861, 0.25], ["Au", "2f", 0.5, 0.9093, 0.25]], "relaxed_in": "r²SCAN", "before_relaxation": {"source": "a calculated one from the Alexandria database", "space_group": "P2/c", "cell": {"a": 7.38, "b": 4.925, "c": 5.429, "beta": 98.6}, "sites": [["Pd", "4g", 0.166, 0.0825, 0.4136], ["Pd", "4g", 0.3333, 0.4145, 0.0876], ["Ag", "2e", 0, 0.5858, 0.25], ["Au", "2f", 0.5, 0.9098, 0.25]]}}, "notes_on_the_results": {"notes": ["The magnetic order is undecided, since the lowest states are too close to rank with confidence. DFT often gives a metal weak moments that the real one lacks, so this one's may not be real.", "Its states at the Fermi level have no value with spin–orbit coupling, since the ground state and the further runs with it and without it don't all have the same net moment, which may or may not be the coupling's doing.", "The moments vanish in a run with spin–orbit coupling, so the magnetic order that is given may exist only without it."]}, "run_times": {"relaxation_and_ground_state": ["The learned potential PET-MAD, first guess at the structure, which DFT may not use (12 atoms): 11 s on 4 vCPUs (Intel Xeon).", "r²SCAN single point, 2 runs (12 atoms): 22 s (168 k-points, light settings) and 41 s (60 k-points, spin-polarised) on 4 vCPUs (Intel Xeon).", "r²SCAN single point, 8 runs (12 atoms): from 15 s to 85 s (both of those: 168 k-points, spin-polarised, light settings) on 16 vCPUs (Intel Xeon), summing to 5.7 min.", "r²SCAN relaxation (12 atoms, 200 k-points, spin-polarised, 5 steps): 51 s on 16 vCPUs (Intel Xeon).", "r²SCAN single point with band energies (12 atoms, 450 k-points, bands at 327 k-points, spin-polarised): 55 s on 16 vCPUs (Intel Xeon).", "r²SCAN single point with density of states (12 atoms, 96 k-points, 768-point k-mesh for the density of states, spin-polarised): 68 s on 16 vCPUs (Intel Xeon).", "r²SCAN+SOC single point with density of states (12 atoms, 96 k-points, 768-point k-mesh for the density of states): 2.5 min on 16 vCPUs (Intel Xeon).", "Together these used 3.0 vCPU-hours."]}}